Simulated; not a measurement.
{"formula": "KNaSnBr6", "space_group": "P-31c", "property": "orbital make-up of the electronic states", "method": {"name": "r²SCAN+rVV10, with Löwdin's projections of the states", "program": "our DFT code", "known_error": "In our tests on 61 crystals, our DFT code and VASP agreed within 0.05 eV on a centre and 1 point on a share nine times in ten, but another choice of orbitals often changes a share by 10 to 60% of itself, and typically moves a centre by 0.1 eV, or by 0.3 for an early metal's d and 0.7 for a metal's p."}, "notes": ["Our DFT code projects the states on free atoms' orbitals, made orthogonal by Löwdin's method, and our own script averages over energy, so counts and shares are approximate.", "A shell's centre is the mean energy of the middle 80% of its filled states, over all its element's atoms, and its marks are the means around their 10% and 90% points. Its count includes its share of the bonds, so a formally empty shell has one too.", "Energies are from the valence-band top, and states are counted down to −17 eV. A shell may have gaps between its marks, so its centre is a mean and needn't be a level. Weight in a distant band can pull a mark far out, and the centre too.", "The shares of the highest filled and the lowest empty state are means over any states that are degenerate with them. Those within 0.3 eV can differ, since a flatter band nearby can outweigh that state.", "The rest of the states lies in shells that aren't named, such as most elements' outer s, or in no orbital, as between the atoms. Most metals' empty p shells aren't projected on, so their neighbours' counts and shares take in part of that weight.", "These states are calculated without spin–orbit coupling, which would split Br 4p and Sn 5p.", "The remaining notes are on the crystal's structure and ground state.", "The gap of a halide in r²SCAN+rVV10 is typically 25 to 35% too narrow, by our tests."], "values": {"filled_shells": {"K 3p": {"electrons_per_atom": 6.0, "centre_eV": -11.77, "lower_mark_eV": -11.8, "upper_mark_eV": -11.7}, "Sn 5s": {"electrons_per_atom": 1.2, "centre_eV": -7.14, "lower_mark_eV": -14.1, "upper_mark_eV": -6.2}, "Sn 5p": {"electrons_per_atom": 1.9, "centre_eV": null, "lower_mark_eV": null, "upper_mark_eV": -2.9}, "Br 4p": {"electrons_per_atom": 5.5, "centre_eV": -1.07, "lower_mark_eV": -2.9, "upper_mark_eV": -0.2}}, "shares_within_0.3_eV_of_the_valence_band_top_percent": {"Br 4p": 99}, "shares_within_0.3_eV_of_the_conduction_band_bottom_percent": {"Br 4p": 56, "Sn 5s": 38, "the rest": 6}, "shares_of_the_highest_filled_state_percent": {"Br 4p": 100}, "shares_of_the_lowest_empty_state_percent": {"Br 4p": 49, "Sn 5s": 35, "the rest": 17}}, "structure": {"cell": {"a": 7.266, "c": 13.295}, "sites": [["K", "2b", 0, 0, 0], ["Na", "2c", "1/3", "2/3", 0.25], ["Sn", "2d", "2/3", "1/3", 0.25], ["Br", "12i", 0.0309, 0.3834, 0.6346]], "relaxed_in": "r²SCAN+rVV10", "starting_structure": "a calculated one from the Alexandria database"}, "ground_state": {"method": "r²SCAN+rVV10", "program": "our DFT code", "energy_above_hull_meV_per_atom": 43, "magnetic_order": "none"}, "notes_on_the_results": {"notes": ["Part of Sn 5p lies far down, among the s bands, which pull its lower mark down to −13.6 eV, and can pull its centre too, which comes out at −5.56 eV, so neither is given as a value.", "The highest energy at which K 3p holds most of the states is −11.72 eV, and the next band begins 5.35 eV above that."]}, "run_times": {"this_property": ["Our DFT code, r²SCAN+rVV10 single point with density of states (18 atoms, 48 k-points, 405-point k-mesh for the density of states): 24 s on 16 vCPUs (Intel Xeon)."]}}